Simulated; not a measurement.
{"formula": "KSmF4", "space_group": "Pnma", "property": "lattice thermal conductivity", "of": {"temperature_K": 300}, "method": {"name": "the phonons' Boltzmann equation with three-phonon, four-phonon and isotope scattering, and wave-like tunnelling between branches, on forces from r²SCAN", "program": "Our DFT code, phono3py 4.13 and FourPhonon 1.3, with our own scripts for the force constants", "known_error": "In our test of r²SCAN near 300 K on 44 crystals that are bonded in three dimensions, it lay typically 13% above single crystals' measured values and 50% above polycrystals', and one in ten was off by a factor of 2."}, "notes": ["The conductivity is a mean over directions, for the perfect lattice as it is at 0 K, whether or not that survives to this temperature.", "The force constants were fitted to the forces in 58 randomly displaced supercells, with Born charges found by perturbation theory in our DFT code with r²SCAN.", "The strongest bonds set the cubic forces' share, which says little of a loosely held atom.", "The carriers' medians are weighted by the heat that each mode carries, and that of the free path needn't be the product of the other two. These medians follow whichever modes still carry the heat, so more scattering can raise them.", "The carriers' speed along a direction is only its part that way, and the figures that name no direction are of the mean.", "Branches are counted from the lowest at each wavevector.", "The phonons' mesh has 273 wavevectors, and a listed mode's share of the heat is that of all its equivalent wavevectors together. The modes nearest Γ also stand for the longer waves that the mesh misses, so their shares, and those of the lowest frequencies, depend on the mesh.", "Tunnelling between branches is in the conductivity, and is left out of the shares of the heat and of the medians.", "The 4f levels of Sm, which scatter phonons and hold heat in a real crystal, are left out.", "An element's sites are numbered in the order in which the structure lists them.", "Wavevectors q are in the reciprocal axes of the conventional cell.", "Our tests of these vibrations against measurement had no crystal with a partly filled 4f shell in the core.", "The remaining notes are on the crystal's structure and ground state.", "Sm is calculated as trivalent, with its 4f electrons held in the core, so their moment and levels are left out. Its PAW file is pslibrary's, regenerated with an added f projector that was set by agreement with VASP.", "Sm's empty 4f level may really lie below the conduction band, and narrow the gap.", "The gap in r²SCAN is usually too narrow, unless a real 4f level lies inside it."], "caution": "The crystal's structure or ground state is in some doubt; see the notes after the results.", "structure": {"cell": {"a": 6.154, "b": 3.673, "c": 15.447}, "sites": [["K", "4c", 0.2226, 0.25, 0.2024], ["Sm", "4c", 0.2514, 0.25, 0.9401], ["F", "4c", 0.0045, 0.25, 0.058], ["F", "4c", 0.0913, 0.25, 0.8082], ["F", "4c", 0.1045, 0.25, 0.3669], ["F", "4c", 0.1357, 0.25, 0.5367]], "relaxed_in": "r²SCAN", "starting_structure": "a measured one from the Crystallography Open Database"}, "values": {"conductivity_W_per_m_K": 2.9, "conductivity_by_axis_W_per_m_K": {"a": 2.7, "b": 4.3, "c": 1.7}, "isotopically_pure_conductivity_W_per_m_K": 2.9, "conductivity_in_100_nm_grains_W_per_m_K": 2.3, "conductivity_by_axis_within_one_100_nm_grain_W_per_m_K": {"a": 2.1, "b": 3.6, "c": 1.2}, "frequency_below_which_heat_is_carried_in_100_nm_grains_cm-1": {"50%": 67, "90%": 162}, "percent_of_heat_by_the_lowest_three_branches_in_100_nm_grains": 44, "lattice_thermal_diffusivity_mm2_per_s": 1.1, "isochoric_heat_capacity_MJ_per_m3_K": 2.53, "heat_carriers": {"median_free_path_nm": 15, "median_speed_km_per_s": 2.4, "median_lifetime_ps": 5.9, "percent_of_heat_capacity_that_carries_half_the_heat": 1.1}, "heat_carriers_along_the_best_direction": {"median_speed_km_per_s": 2.0, "median_lifetime_ps": 3.6, "percent_of_heat_capacity_that_carries_half_the_heat": 1.5}, "heat_carriers_along_the_worst_direction": {"median_speed_km_per_s": 1.8, "median_lifetime_ps": 12, "percent_of_heat_capacity_that_carries_half_the_heat": 0.17}, "frequency_below_which_heat_is_carried_cm-1": {"50%": 54, "90%": 143}, "percent_of_heat_by_frequency_cm-1": {"0 to 50": 45, "50 to 75": 19, "75 to 100": 13, "100 to 125": 8, "125 to 150": 6, "150 to 175": 2, "175 to 200": 1, "200 to 225": 1, "over 225": 5}, "percent_of_heat_by_branch": {"1": 19, "2": 17, "3": 16, "4": 8, "5": 10, "6": 4, "7 to 72": 25}, "modes_that_carry_the_most_heat": [{"branch": 3, "at": "q = (0, 1/13, 0)", "equivalent_wavevectors": 2, "frequency_cm-1": 37, "speed_km_per_s": 5.2, "lifetime_ps": 24, "percent_of_heat": 3.8}, {"branch": 3, "at": "q = (1/7, 0, 0)", "equivalent_wavevectors": 2, "frequency_cm-1": 37, "speed_km_per_s": 4.7, "lifetime_ps": 24, "percent_of_heat": 3.6}, {"branch": 3, "at": "q = (0, 0, 1/3)", "equivalent_wavevectors": 2, "frequency_cm-1": 29, "speed_km_per_s": 3.9, "lifetime_ps": 26, "percent_of_heat": 2.6}, {"branch": 2, "at": "q = (1/7, 1/13, 0)", "equivalent_wavevectors": 4, "frequency_cm-1": 28, "speed_km_per_s": 2.7, "lifetime_ps": 28, "percent_of_heat": 2.2}, {"branch": 5, "at": "q = (1/7, 0, 1/3)", "equivalent_wavevectors": 4, "frequency_cm-1": 48, "speed_km_per_s": 4.0, "lifetime_ps": 12, "percent_of_heat": 2.1}, {"branch": 2, "at": "q = (1/7, 1/13, 1/3)", "equivalent_wavevectors": 8, "frequency_cm-1": 35, "speed_km_per_s": 2.7, "lifetime_ps": 14, "percent_of_heat": 2.1}, {"branch": 5, "at": "q = (0, 1/13, 1/3)", "equivalent_wavevectors": 4, "frequency_cm-1": 45, "speed_km_per_s": 4.4, "lifetime_ps": 9.7, "percent_of_heat": 2.0}, {"branch": 5, "at": "q = (1/7, 1/13, 1/3)", "equivalent_wavevectors": 8, "frequency_cm-1": 58, "speed_km_per_s": 4.1, "lifetime_ps": 6.2, "percent_of_heat": 2.0}], "heat_capacity_weighted_anharmonic_linewidth_percent_of_frequency": 3.1, "cubic_forces_at_classical_thermal_displacements_percent_of_harmonic": 19, "four_phonon_percent_of_heat_carrying_phonons_scattering": 6, "tunnelling_percent_of_conductivity": 12}, "ground_state": {"method": "r²SCAN", "program": "our DFT code", "energy_above_hull_meV_per_atom": 0, "magnetic_order_without_4f_moments": "none"}, "notes_on_the_results": {"notes": ["The conductivity would be 6% higher without four-phonon scattering, and unchanged in the relaxation-time approximation.", "Our own correction for the longest sound waves, which phono3py's mesh samples poorly, gives 13% of the conductivity.", "The grains' walls are taken to scatter every phonon. The conductivity in grains includes 0.35 W/(m K) of tunnelling, which was calculated again with the walls' scattering added to the modes' widths. The values by axis within one grain include tunnelling.", "Tunnelling isn't calculated again for the mean values without four-phonon scattering and with one isotope of each element, but is held at 0.35 W/(m K).", "By the fitted force constants, the lowest optical mode at Γ is 38 cm⁻¹, moving the atoms mostly along b, with 72% of its kinetic energy on Sm and 28% on F (10% on F4); and the lowest mode of the waves that double the cell, at q = (0, 0, 1/2), is 24 cm⁻¹, moving the atoms mostly along b, with 60% of its kinetic energy on Sm, 28% on F and 11% on K. Under 40 cm⁻¹ the fit can be off by tens of cm⁻¹, and can hide a weak instability. A mode can be low because its atoms are heavy, so these shares needn't show which atom is held most loosely.", "A separate calculation of its harmonic spectrum, by frozen waves, found no imaginary mode at its own wavevectors.", "The remaining notes are on the crystal's structure and ground state.", "Learned potentials relaxed some other structures of this formula and put them higher, and DFT didn't calculate them, so one may still be lower."]}, "run_times": {"this_property": ["Drawing of randomly displaced supercells: 2 s on 4 vCPUs (AMD EPYC).", "Our DFT code, r²SCAN single point, 62 runs: from 8 s (72 atoms, 4 k-points) to 26 s (120 atoms, 4 k-points) on 16 vCPUs (AMD EPYC), summing to 14 min.", "Our DFT code, r²SCAN DFPT permittivity and Born charges with their ground state (24 atoms, 24 k-points): 96 s on 16 vCPUs (AMD EPYC).", "phono3py and FourPhonon, phonon Boltzmann transport with three-phonon scattering and randomly sampled four-phonon processes, after a fit of force constants to given forces (24 atoms, 273 three-phonon q-points): 4.8 min on 16 vCPUs (AMD EPYC).", "Together these used 5.6 vCPU-hours."]}}